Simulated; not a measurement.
{"formula": "Zr4Bi2AsP", "space_group": "P-3m1", "property": "optical response and colour of a metal", "method": {"name": "r²SCAN", "program": "dft", "known_error": "In our tests on 21 metals, its reflectance near 633 nm missed the measured one by 4 percentage points in the median, but by 19 to 28 in copper, TiN and AuAl₂, and in an earlier test by 38 in VN."}, "notes": ["The spectrum is that of independent particles, without local fields or spin–orbit coupling. The free electrons' damping isn't calculated, but taken as 0.1 eV. The transitions between bands are smeared by 0.1 eV, and their lifetimes, which would smooth peaks and dips, are left out.", "A reflectance is a flat surface's at normal incidence, and the colour is that of its mirror reflection in daylight. They and ε are means over polarisations. The film is free-standing and has that mean ε, and the sunlight is AM1.5G. The sphere is far smaller than the wavelength, and a value for a range is a mean over photon energy. The dip is the lowest clear local minimum from 390 to 750 nm, and its place is only rough.", "The lowest plasmon is taken as the first energy at which ε₁ rises through zero with an ε₂ under 2, or under 5 if that zero is sharp. The strongest peak of energy loss can lie far higher. Over 8 eV ε₁ often grazes zero, so the plasmon can be many eV wide, and another zero could have counted. Its energy hasn't been tested against measurement."], "structure": {"cell": {"a": 3.914, "c": 13.606}, "sites": [["Zr", "2d", "1/3", "2/3", 0.1055], ["Zr", "2d", "1/3", "2/3", 0.4032], ["Bi", "2d", "1/3", "2/3", 0.7468], ["As", "1a", 0, 0, 0], ["P", "1b", 0, 0, 0.5]], "relaxed_in": "r²SCAN", "starting_structure": "a calculated one from the Open Quantum Materials Database"}, "values": {"unscreened_plasma_energy_of_free_electrons_eV": 2.26, "least_unscreened_plasma_energy_over_polarisations_eV": 1.96, "polarisation_of_plasmon_and_onset": "across c", "lowest_plasmon_eV": 17.44, "interband_onset_eV": null, "reflectance_percent": {"450 nm": 50, "550 nm": 47, "633 nm": 47, "650 nm": 47}, "permittivity_at_633_nm": {"ε1": 6.1, "ε2": 17}, "dip_in_reflectance": {"wavelength_nm": 520, "reflectance_percent": 46}, "interband_ε2": {"0.5 eV": 57, "0.75 eV": 42, "1 eV": 33, "1.25 eV": 26, "1.5 eV": 21, "2 eV": 17, "3 eV": 18, "5 eV": 8.8}, "colour_CIELAB": {"L*": 74, "a*": 2, "b*": -3, "C*": 4}, "sunlight_absorbed_by_an_opaque_piece_percent": 48, "daylight_through_a_10_nm_film_percent": 26, "width_of_hyperbolic_range_eV": 0.0, "absorption_of_a_small_sphere_in_water_um2_per_um3": {"400 to 700 nm": 12, "700 to 1350 nm": 5.7}, "mean_interband_ε2_from_800_to_2500_nm": 34}, "ground_state": {"method": "r²SCAN", "program": "dft", "energy_above_hull_meV_per_atom": 2, "magnetic_order": "none"}, "notes_on_the_results": {"notes": ["The free electrons' plasma energy is 2.26 eV (2.4 across c and 2.0 along c). The plasmon is given for light polarised across c, where the crystal conducts best. That polarisation's ε₁ first rises through zero at 0.64 eV, but with an ε₂ of 47 that is too damped to count as a plasmon. The lowest zero that is sharp, or has little loss, is the plasmon at 17.44 eV.", "Up to 8 eV, the mean ε₂ of the transitions between bands has local peaks of 21 at 2.8 eV and 10 at 6.3 eV. For light polarised across c, the ε₂ of the transitions between bands is already over 1 at 0.3 eV, the lowest energy that is looked at, so no onset is given. A clear window, in which it stays under 1 just above the plasmon, is looked for only where the plasmon lies under 5 eV.", "At 633 nm, depending on the polarisation, it reflects 44% across c and 51% along c, a contrast of 7 points.", "The absorption of a small sphere of it in water has no strong, clear peak between 0.5 and 5 eV, but rises to 57 μm² per μm³ by 5 eV. The sphere's plasmon needs ε₁ near −3.5 and a small ε₂.", "From 2.92 eV to 4.36 eV, ε₁ is negative for one polarisation and positive for another, and that is the widest of several such stretches. But to count as hyperbolic it has to be larger in size than ε₂ in both, and no such range is 0.05 eV wide. Within that stretch it comes nearest at 3.63 eV, where ε is −1.7 + 14i across c and 1.5 + 13i along c."]}, "run_times": {"this_property": ["r²SCAN single point with independent-particle optics (8 atoms, 450 k-points, 122 bands, k·p interpolation between the k-points): 71 s on 4 vCPUs (AMD EPYC)."]}}